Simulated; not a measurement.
{"formula": "MnCu6Ga2", "space_group": "C2/m", "property": "relaxed structure and formation energy", "method": {"name": "r²SCAN", "program": "dft", "known_error": "On magnetic metals in our tests, it missed measured formation enthalpies by 0.08 eV per atom and volumes by 2% on average. Its competing phases and elements may have used any of our builds. Put on one zero, their energies agreed within 0.13 meV per atom in nine of ten, but about one magnetic run in fifty ended in another state."}, "notes": ["A learned potential took the relaxation's first steps, and DFT finished it. No distortion of lower symmetry was looked for, except any that an order of spins or orbitals brings, so the crystal may be unstable against one.", "The hull is built from a list of measured and predicted phases of these elements, in the same method. Most of those were relaxed by a learned potential and then loosely by DFT, which in a few left the potential's cell as it was.", "In our tests the cohesive energies of 22 transition metals missed by 0.4 eV per atom on average, and a compound carries its elements' errors in proportion.", "The states at the Fermi level are averaged over about 0.1 eV.", "A label such as Cu1 counts that element's sites, in the structure's order.", "The formation energy is relative to antiferromagnetic δ-Mn (lower in r²SCAN than its usual form), fcc Cu and α-Ga.", "Our list of phases has no other structure of this formula, so none was compared.", "r²SCAN can give a metal moments that are too large, or that the real one lacks, and can choose the wrong order."], "caution": "Some of these results are doubtful; see the notes after them.", "structure": {"cell": {"a": 8.125, "b": 3.733, "c": 7.778, "beta": 95.2}, "sites": [["Mn", "2a", 0, 0, 0], ["Cu", "4i", 0.2249, 0, 0.403], ["Cu", "4i", 0.3107, 0, 0.1042], ["Cu", "4i", 0.3841, 0, 0.7874], ["Ga", "4i", 0.0771, 0, 0.672]], "relaxed_in": "r²SCAN", "before_relaxation": {"source": "a calculated one from the Alexandria database", "space_group": "C2/m", "cell": {"a": 8.192, "b": 3.751, "c": 7.916, "beta": 94.34}, "sites": [["Mn", "2a", 0, 0, 0], ["Cu", "4i", 0.2246, 0, 0.4029], ["Cu", "4i", 0.3096, 0, 0.1026], ["Cu", "4i", 0.3854, 0, 0.7899], ["Ga", "4i", 0.0763, 0, 0.6738]]}}, "values": {"formation_energy_eV_per_atom": -0.043, "energy_above_hull_meV_per_atom": 85, "cohesive_energy_eV_per_atom": 3.63, "band_gap_eV": 0.0, "states_at_fermi_level_per_eV_per_atom": 0.27, "unenhanced_sommerfeld_coefficient_mJ_per_K2_per_mol_of_atoms": 0.64, "density_g_per_cm3": 8.14, "volume_Å3_per_atom": 13.05, "magnetic_order": "antiferromagnetic", "kind_of_order_is_decided_in_this_method": true, "net_moment_μB_per_formula_unit": 0.0, "dimensions_of_bonding": 3, "is_polar": false, "nearest_neighbours_Å": {"Cu–Cu": 2.41, "Cu–Ga": 2.47, "Mn–Cu": 2.58}, "neighbours": {"Mn": "10 Cu (2 at 2.58, 4 at 2.59 and 4 at 2.61 Å) and 2 Ga at 2.68 Å [cuboctahedron]", "Cu1": "5 Cu (2 at 2.41 and 3 at 2.49 Å) and 4 Ga (1 at 2.47, 1 at 2.50 and 2 at 2.57 Å)", "Cu2": "7 Cu at 2.49 to 2.63 Å, 3 Mn (1 at 2.58 and 2 at 2.59 Å) and 2 Ga at 2.66 Å [cuboctahedron]", "Cu3": "6 Cu at 2.49 to 2.63 Å, 3 Ga (1 at 2.57 and 2 at 2.65 Å) and 2 Mn at 2.61 Å", "Ga": "9 Cu at 2.47 to 2.66 Å, 1 Mn at 2.68 Å and 1 Ga at 2.85 Å"}, "shortest_distances_of_other_pairs_Å": {"Mn–Mn": 3.73}, "lowest_mixture_of_other_formulas": [{"formula": "Cu3Ga", "space_group": "P6_3/mmc", "share_of_atoms": 0.667, "formation_energy_eV_per_atom": -0.105, "structure_is_from": "the Materials Project"}, {"formula": "Mn2Cu3Ga", "space_group": "R-3m", "share_of_atoms": 0.333, "formation_energy_eV_per_atom": -0.174, "structure_is_from": "the Materials Project"}], "energy_above_that_mixture_meV_per_atom": 85}, "notes_on_the_results": {"notes": ["In its magnetic order, a distortion shifts atoms by up to 0.02 Å, which is averaged out in the structure that is given."]}, "run_times": {"relaxation_and_ground_state": ["The learned potential PET-OMat, first guess at the structure, which DFT may not use (9 atoms): 8 s on 4 vCPUs (Intel Xeon).", "r²SCAN single point (9 atoms, 80 k-points, spin-polarised): 21 s on 4 vCPUs (Intel Xeon).", "r²SCAN single point, 18 runs (spin-polarised): from 7 s (9 atoms, 300 k-points, light settings) to 3.3 min (36 atoms, 120 k-points, light settings) on 16 vCPUs, summing to 16 min.", "r²SCAN relaxation, 5 runs (spin-polarised): from 29 s (18 atoms, 160 k-points, 6 steps) to 2.0 min (36 atoms, 216 k-points, 5 steps) on 16 vCPUs (Intel Xeon), summing to 5.0 min.", "r²SCAN single point with band energies (36 atoms, 216 k-points, bands at 174 k-points, spin-polarised): 3.6 min on 16 vCPUs (Intel Xeon).", "Together these used 6.6 vCPU-hours."]}}